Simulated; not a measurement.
{"material": "amorphous Si₅₃B₄₇ oxynitride with 46% N", "family": "silicate glasses and oxynitrides", "design": {"base": "Si", "second": "B", "second_percent": 47, "third": null, "third_percent": 0, "fourth": null, "fourth_percent": 0, "nitrogen": 46}, "nominal_atomic_percent": {"B": 19.3, "N": 27.11, "O": 31.82, "Si": 21.77}, "method": "One cell of this glass, which learned potentials quenched from the melt and DFT then relaxed. One cell's values scatter about the glass's. Springs kept the hot anions from pairing. So fast a quench leaves more disorder than a real glass has, and the composition may really crystallise or unmix. VASP then calculated the cells in r²SCAN+rVV10 at one k-point, without spin. A cell counts as relaxed if no force is over 0.15 eV/Å. A learned potential proposes how the ions follow a strain or a field, and directions in which it slides are pinned. That can leave one cell's modulus a fifth too high. The moduli are Voigt's averages, an upper bound. Neighbours are counted within 1.32 times the cation's usual distance to its three nearest anions, and their means are over the cations. The mean bond length averages each kind of bond's median. The formation energy is from the elements' crystals and molecules, whose runs had their own cutoff and k-meshes, with no correction. The electrons' responses are plain r²SCAN's. The spectrum is of independent electrons on a finer mesh, with the empty bands raised by HSE06's shift. Tauc's line is fitted where α is 30,000 to 200,000 per cm, and no gap is given where it ends well below the cells' lowest transitions. The index is at 633 nm, from ε∞ in a finite field, with that spectrum's dispersion.", "check_against_measurements": {"summary": "Against measurements on dense films and bulk glasses of oxides and oxynitrides, this method's mean error, and its root-mean-square error in a change, were: density 1% low and 5% (45 cases); Young's modulus 18% low and 21% (29 cases); index 1% high and 3% (34 cases); dielectric constant κ 3% low and 37% (76 cases); Tauc gap 13% low and 23% (31 cases, and 1 with no value). Over amorphous materials of all sorts, they were 1% high and 2% for 50 bond lengths, and 1% high and 13% for 53 coordination numbers. No formation energy or thermal conductivity was compared.", "properties": {"density": {"bar": "met", "least_change_taken_as_resolved": "12%"}, "Young's modulus": {"bar": "missed, with an error in a change of 21% (23% among films), against a bar of 11% and 64% for predicting no change", "least_change_taken_as_resolved": "26%"}, "refractive index": {"bar": "missed, with an error in a change of 4.1% among films, against a bar of 3.5% and 19% for predicting no change", "least_change_taken_as_resolved": "7%"}, "dielectric constant κ": {"bar": "missed, with an error in a change of 37% (45% among films), against a bar of 15% and 90% for predicting no change", "least_change_taken_as_resolved": "57%"}, "Tauc gap": {"bar": "missed, with an error in a change of 23%, against a bar of 9% and 39% for predicting no change", "least_change_taken_as_resolved": "26%"}, "mean bond length": {"bar": "missed, with an error in a change of 2.7% among films, against a bar of 2% and 22% for predicting no change", "least_change_taken_as_resolved": "4%"}, "mean coordination number": {"bar": "missed, with an error in a change of 13% (15% among films), against a bar of 10% and 69% for predicting no change", "least_change_taken_as_resolved": "17%"}}}, "caution": "Some of these results are doubtful; see the notes after them.", "atoms_in_the_cell": {"B": 20, "N": 28, "O": 32, "Si": 22}, "density_g_per_cm3": 2.29, "youngs_modulus_gpa": 93.928, "mean_coordination": 3.524, "mean_bond_length_angstrom": 1.577, "formation_energy_ev_per_atom": -1.811, "bulk_modulus_gpa": 62.423, "shear_modulus_gpa": 37.595, "failures": [], "structure_from_the_learned_potential": {"cubic_cell_side_angstrom": 10.812, "positions_angstrom": {"B": [[9.488, 2.606, 6.829], [0.242, 2.002, 4.967], [2.683, 8.187, 5.174], [6.926, 0.863, 0.855], [4.734, 5.98, 8.792], [1.367, 7.426, 6.821], [8.963, 9.198, 4.0], [2.032, 8.452, 8.925], [2.549, 5.762, 5.916], [10.539, 6.935, 8.667], [8.911, 10.695, 10.563], [2.861, 4.008, 6.827], [7.587, 8.966, 6.12], [0.289, 7.988, 4.692], [5.553, 3.787, 9.399], [6.259, 10.56, 10.18], [4.775, 1.869, 10.345], [10.251, 6.252, 6.448], [9.757, 4.459, 2.175], [0.428, 10.136, 9.948]], "N": [[1.807, 4.929, 7.16], [1.191, 7.36, 8.325], [9.921, 8.158, 3.838], [5.74, 9.938, 9.0], [2.479, 9.941, 1.925], [9.8, 4.491, 0.799], [7.226, 0.822, 7.095], [4.194, 8.445, 0.052], [10.369, 5.524, 3.032], [10.034, 9.818, 10.678], [7.531, 10.317, 0.301], [1.588, 9.218, 10.071], [4.574, 0.336, 6.486], [8.723, 7.751, 1.379], [8.301, 9.975, 2.919], [0.823, 3.211, 4.412], [0.163, 7.484, 6.05], [5.662, 2.994, 6.143], [3.696, 9.051, 4.629], [8.312, 9.742, 5.207], [7.49, 1.761, 4.34], [5.74, 0.885, 0.048], [6.057, 9.054, 6.382], [5.508, 7.201, 8.544], [2.689, 7.293, 6.288], [3.765, 4.831, 6.029], [3.505, 5.815, 9.323], [1.582, 8.294, 4.223]], "O": [[3.67, 7.584, 2.485], [10.031, 2.615, 8.072], [0.79, 5.2, 9.665], [6.671, 3.981, 2.478], [5.559, 6.182, 1.303], [9.86, 7.402, 9.705], [1.034, 0.938, 4.516], [10.135, 5.183, 5.642], [8.298, 3.224, 6.576], [7.942, 7.849, 6.853], [1.841, 4.169, 0.902], [4.219, 3.952, 1.842], [2.379, 2.079, 2.351], [9.901, 6.166, 7.762], [5.505, 4.731, 8.33], [3.602, 2.158, 0.097], [5.965, 4.153, 10.64], [6.123, 8.616, 1.895], [6.205, 5.988, 6.236], [0.462, 2.621, 10.311], [9.013, 1.111, 10.011], [0.342, 7.572, 1.307], [3.265, 8.741, 8.43], [3.518, 1.998, 4.63], [1.83, 5.59, 4.685], [7.497, 1.653, 1.723], [5.152, 2.513, 9.17], [9.139, 3.433, 2.956], [3.084, 2.678, 7.104], [5.854, 10.489, 4.092], [0.506, 0.376, 9.102], [10.077, 1.831, 5.866]], "Si": [[5.625, 4.573, 1.389], [10.041, 7.11, 2.484], [4.917, 9.93, 5.285], [2.966, 3.111, 1.281], [7.66, 9.039, 1.669], [2.065, 2.09, 3.916], [7.443, 0.047, 4.149], [7.175, 2.149, 6.068], [9.994, 8.133, 0.303], [4.899, 7.639, 1.457], [10.4, 1.727, 9.338], [6.362, 7.384, 7.067], [0.416, 4.165, 0.08], [4.686, 8.556, 9.22], [5.968, 10.67, 7.427], [2.004, 5.62, 8.691], [4.206, 1.984, 6.1], [0.402, 4.879, 4.418], [2.793, 8.859, 3.136], [5.334, 4.623, 6.499], [7.691, 2.775, 2.933], [2.729, 9.24, 0.507]]}}, "structure_relaxed_by_dft": {"cubic_cell_side_angstrom": 10.802, "positions_angstrom": {"B": [[9.456, 2.642, 6.837], [0.228, 2.002, 4.981], [2.683, 8.168, 5.16], [6.918, 0.87, 0.855], [4.75, 5.971, 8.781], [1.364, 7.418, 6.824], [8.961, 9.184, 3.999], [2.042, 8.458, 8.9], [2.55, 5.767, 5.923], [10.558, 6.913, 8.676], [8.911, 10.701, 10.57], [2.856, 4.004, 6.819], [7.608, 8.967, 6.13], [0.284, 7.974, 4.697], [5.55, 3.766, 9.377], [6.262, 10.561, 10.166], [4.754, 1.854, 10.321], [10.227, 6.245, 6.45], [9.748, 4.449, 2.171], [0.429, 10.152, 9.931]], "N": [[1.813, 4.927, 7.164], [1.207, 7.354, 8.323], [9.91, 8.14, 3.838], [5.745, 9.929, 8.995], [2.477, 9.951, 1.913], [9.79, 4.474, 0.802], [7.235, 0.811, 7.085], [4.185, 8.425, 0.048], [10.374, 5.513, 3.02], [10.04, 9.836, 10.688], [7.531, 10.306, 0.303], [1.598, 9.246, 10.033], [4.568, 0.333, 6.473], [8.732, 7.748, 1.377], [8.291, 9.961, 2.921], [0.82, 3.205, 4.419], [0.157, 7.465, 6.05], [5.641, 2.981, 6.133], [3.684, 9.05, 4.62], [8.316, 9.734, 5.208], [7.48, 1.763, 4.348], [5.748, 0.9, 0.034], [6.062, 9.046, 6.375], [5.521, 7.191, 8.536], [2.687, 7.297, 6.286], [3.769, 4.834, 6.02], [3.526, 5.79, 9.314], [1.572, 8.283, 4.21]], "O": [[3.654, 7.581, 2.482], [9.987, 2.65, 8.083], [0.804, 5.225, 9.677], [6.67, 3.979, 2.473], [5.527, 6.157, 1.296], [9.881, 7.422, 9.7], [1.011, 0.925, 4.518], [10.11, 5.17, 5.637], [8.257, 3.246, 6.577], [7.952, 7.85, 6.878], [1.838, 4.167, 0.915], [4.223, 3.895, 1.822], [2.344, 2.053, 2.338], [9.913, 6.14, 7.775], [5.534, 4.716, 8.31], [3.568, 2.121, 0.076], [5.967, 4.119, 10.623], [6.123, 8.588, 1.888], [6.211, 5.985, 6.214], [0.483, 2.637, 10.289], [9.001, 1.134, 10.021], [0.368, 7.577, 1.307], [3.28, 8.75, 8.412], [3.499, 1.973, 4.612], [1.821, 5.592, 4.691], [7.489, 1.631, 1.747], [5.113, 2.506, 9.142], [9.128, 3.433, 2.964], [3.069, 2.671, 7.087], [5.851, 10.476, 4.084], [0.479, 0.393, 9.066], [10.055, 1.859, 5.885]], "Si": [[5.619, 4.548, 1.376], [10.049, 7.1, 2.476], [4.909, 9.918, 5.274], [2.947, 3.08, 1.265], [7.659, 9.034, 1.663], [2.04, 2.075, 3.904], [7.44, 0.051, 4.151], [7.158, 2.144, 6.07], [10.004, 8.151, 0.308], [4.886, 7.624, 1.452], [10.382, 1.754, 9.332], [6.369, 7.375, 7.061], [0.412, 4.178, 0.085], [4.692, 8.549, 9.206], [5.962, 10.662, 7.421], [2.02, 5.617, 8.692], [4.188, 1.975, 6.086], [0.398, 4.876, 4.42], [2.77, 8.862, 3.124], [5.334, 4.617, 6.486], [7.683, 2.767, 2.94], [2.725, 9.244, 0.495]]}}, "notes_on_the_results": {"known_limit": "Over the 6 cells of amorphous Si₅₃B₄₇ oxynitride with 46% N, 9 of the 116 B atoms have only two neighbours. The learned potential's fast quench often leaves such atoms, so boron's coordination here, and the properties that depend on it, needn't be a real glass's."}, "run_times": ["melt and quench on the learned potential PET-MAD-S 1.6 (with VASP's single points, to correct its pressure), 6 runs (100 to 102 atoms): 6,771 to 7,018 s each on 4 vCPUs (AMD EPYC).", "r²SCAN+rVV10 relaxation in VASP, 6 runs (100 to 102 atoms): 207 to 466 s each on 16 vCPUs (AMD EPYC, Intel Xeon).", "r²SCAN response to a field in VASP, 4 runs (100 to 102 atoms): 981 to 1,314 s each on 16 vCPUs (AMD EPYC, Intel Xeon).", "r²SCAN+rVV10 force constants in VASP, 4 runs (100 to 102 atoms): 503 to 792 s each on 16 vCPUs (AMD EPYC).", "r²SCAN+rVV10 elastic constants in VASP, 6 runs (100 to 102 atoms): 505 to 975 s each on 16 vCPUs (AMD EPYC, Intel Xeon).", "HSE06 levels in VASP, 4 runs (100 to 102 atoms): 76 to 146 s each on 16 vCPUs (AMD EPYC, Intel Xeon).", "r²SCAN optical spectrum in VASP, 4 runs (100 to 102 atoms): 328 to 663 s each on 16 vCPUs (AMD EPYC, Intel Xeon)."]}